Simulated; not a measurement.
{"formula": "Ba3YB9O18", "space_group": "P6_3/m", "property": "lattice thermal conductivity", "of": {"temperature_K": 300}, "method": {"name": "harmonic phonons by finite displacements in r²SCAN", "program": "Our DFT code for the forces and phonopy 4.13 for the interpolation, with our own scripts for the force constants and sums", "known_error": "In our tests of r²SCAN, 11 of 136 crystals with a measured structure had an imaginary mode, and in 7 crystals whose lowest mode was at 20i to 73i cm⁻¹, VASP's lay within 9 cm⁻¹ of it."}, "notes": ["The remaining notes are on the crystal's structure and ground state.", "The gap in r²SCAN is typically 20 to 30% too narrow, by our tests."], "caution": "Some of these results are doubtful; see the notes after them.", "values": {"conductivity_W_per_m_K": null}, "structure": {"cell": {"a": 7.215, "c": 16.859}, "sites": [["Ba", "2a", 0, 0, 0.25], ["Ba", "4f", "1/3", "2/3", 0.1303], ["Y", "2b", 0, 0, 0], ["B", "6h", 0.4951, 0.1165, 0.25], ["B", "12i", 0.1647, 0.4495, 0.5824], ["O", "6h", 0.0814, 0.4143, 0.25], ["O", "6h", 0.458, 0.2905, 0.25], ["O", "12i", 0.0042, 0.2495, 0.5828], ["O", "12i", 0.1234, 0.62, 0.5816]], "relaxed_in": "r²SCAN", "starting_structure": "a measured one from the Crystallography Open Database"}, "ground_state": {"method": "r²SCAN", "program": "our DFT code", "energy_above_hull_meV_per_atom": 8, "magnetic_order": "none"}, "notes_on_the_results": {"notes": ["No conductivity was calculated, since the Boltzmann equation needs every phonon to be real.", "There are imaginary modes at 3 of the 4 wavevectors that were calculated. The lowest calculated mode is 38i cm⁻¹ at Γ. It has 81% of its kinetic energy on Ba and 15% on O, and moves the atoms mostly along c. Ba moves furthest. So the crystal would distort at 0 K, unless zero-point motion prevents it. Heat can make such a structure stable, which harmonic phonons can't show."]}, "run_times": {"this_property": ["Our DFT code, r²SCAN single point, 153 runs: from 16 s (62 atoms, 24 k-points) to 2.0 min (124 atoms, 12 k-points) on 16 vCPUs, summing to 2.0 h.", "Our DFT code, r²SCAN DFPT permittivity and Born charges with their ground state (62 atoms, 32 k-points, further k-points of its own for the field's response): 55 s on 16 vCPUs (AMD EPYC).", "phonopy, phonon spectrum and thermal properties from given force constants (62 atoms): 20 s on 4 vCPUs (AMD EPYC).", "phonopy, phonon density of states from given force constants (62 atoms): 8 s on 4 vCPUs (AMD EPYC).", "Together these used 32 vCPU-hours."]}}